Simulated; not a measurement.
{"property": "capture of carriers at a defect's level", "host": "diamond", "formula": "C", "space_group": "Fd-3m", "defect": "N on a site of C next to a vacancy of C", "symbol": "N_C–v_C", "level": "(-1/-2)", "series": ["Capture at the levels of N_C–v_C in diamond", "Capture at the (-1/-2) level of N_C in diamond, alone and with a neighbouring defect", "Capture at the (-1/-2) level of v_C in diamond, alone and with a neighbouring defect"], "method": "Every value is calculated by DFT, and not measured, in our plane-wave PAW DFT code. Each is under its method's name: the screened hybrid HSE06; DD-r²SCAN, which is r²SCAN with a share of 1/ε∞ = 0.173 of unscreened exact exchange; the middle-range hybrid HISS; or plain r²SCAN, whose gap is too narrow. The cell has 216 sites, on r²SCAN's lattice, with a shifted 2×2×2 k-mesh and smooth cutoffs centred on 480 eV (HSE06 and HISS) and 510 eV (DD-r²SCAN and r²SCAN). Each charge's start came from a search of many sites, shapes and spins in r²SCAN and HSE06, on an earlier build. HSE06 relaxed those starts. To find two states that a downhill path joins, one charge's structure is then given the other charge and relaxed. Each method relaxed both states at those spins, and followed each along the line through the minima, with closed shells kept unpolarised. Lower electronic states were searched for at both minima's structures, and not at the other points. The points take a looser SCF tolerance than the default, which moved a test's energy by under 0.2 meV. Where the carrier leaves its orbital on the defect, the difference of the two curves is extended as a straight line. Levels have Kumagai and Oba's correction (Phys. Rev. B 89, 195205), and count from that method's own band edges. Cross-sections follow Alkauskas, Yan and Van de Walle (Phys. Rev. B 90, 075202), on each method's anharmonic curves. All take HSE06's electron–phonon coupling with the bands within 26 meV of the edge, uncorrected for the cell's charge, and a point charge's Sommerfeld factor at HSE06's harmonic mean mass. That analysis is by our own code. There is no spin–orbit coupling, dispersion term, vibrational entropy or narrowing of the gap by vibrations.", "lab_check": {"result": "This kind missed most of the marks that were set before it was compared with measurements. Only its levels passed. The figures are HSE06's, mostly for Si, Ge and GaN, and no gate oxide or silicon nitride was checked.", "levels": "Passed in HSE06 and DD-r²SCAN, and missed in the other two. 55 of 57 were found, and missed by 0.13 eV on average (10% of the gap), and by up to 0.67. DD-r²SCAN's missed by 0.13, HISS's by 0.18 and r²SCAN's by 0.28. Differences within a host missed by 0.14 eV, which is 90% of their mean size, though those over 0.2 eV had the right sign in 93% of pairs. The only three in oxides (Ga₂O₃ and ZnO) were all about 0.4 eV too shallow (34 to 71% of their depth). HSE06's gaps of GaN and AlN are 8% too narrow, and the other hybrids' 5 to 16% too wide. Oxides' gaps may be further off.", "relaxation_energies": "Missed. 20 were too large by 0.17 eV on average (53% of the measured mean), as an offset and not a factor, and the other hybrids' were larger still. In GaN about 0.07 eV of that comes from how the measured ones are defined. Changes within a host were good to 28%, and those over 0.1 eV had the right sign in 96% of pairs. Ten phonon energies were 37% too low, largely as they leave out the ions beyond the cell.", "light": "Missed. All 16 energies were too low, by 0.45 eV on average (17%; DD-r²SCAN's missed by 12% and HISS's by 11%) and by up to 1.3 in ZnO, though changes over 0.2 eV within a host all had the right sign. Ten widths in GaN were within 11% on average, but their order was unreliable.", "cross_sections": "Missed badly. 30 of 44 got a value. The 16 that release under three times their relaxation energy were off by a median factor of 10, and by up to 10⁵. The other 14 were off by a median factor of about 6,000, and by up to 10¹⁰ or more, nearly all too low, as were all 7 at attractive centres.", "barriers": "Missed. The cross-sections' own had a value for only 11, which missed by 0.02 eV on average, or as much as their size. Of the 16 classical barriers on the curves, 8 were under 0.1 eV, and the rest were 0.12 to 2.3 eV. So a high barrier or a small cross-section here doesn't show that the real capture is slow."}, "known_error": "A random sample, of 69 levels of 25 defects, was repeated in HSE06 in a cell about twice as large, at one k-point. In gaps over 2 eV the levels moved by 0.3% of the gap on average, the relaxation energies by 1.5% of their mean and the barriers by 5% of theirs. In narrower gaps those were 1.3%, 7% and 27%, the last mostly in a few cases. Cross-sections typically moved under twofold, but at worst by over 10⁵ (in Ge). By the later, fuller set of those repeats, about one in nine distances between the minima, and one in seven Huang–Rhys factors, moved by 10% or more. Searching 26 crossings in all coordinates changed their barriers by about 20% of their mean, and lowered 5 by over 0.1 eV. In a small cell, VASP's HSE06 repeated 172 sums of the two relaxation energies to 0.3% of their mean in the wider gaps, and to 0.5% in the narrower. In one more it ended in another electronic state, and was 55% higher. A barrier that rests on an extended curve is rough. Searching 61 defects again, with three times the random moves, found a lower state at 7 of their 183 stable charges (4%).", "definitions": "Q is the mass-weighted distance along the straight line from the higher charge's minimum (x = 0) to the lower's (x = 1). A charge's relaxation energy is its energy at the other's structure above its own minimum. Its phonon energy is from the cell's curvature along Q about that minimum, and its Huang–Rhys factor counts the phonons in its relaxation. A barrier on the curves is the least classical energy at which the two states meet, with the carrier at its band's edge. Tunnelling or a crossing off the line can make a real activation energy far lower, and a repulsive centre's field adds to it. Marcus's is (released − λ)²/4λ, for the mean relaxation energy λ, where the two are within twofold. A capture is inverted if it releases more than the final charge's relaxation energy. Light's energies are vertical ones, between the level and that band's edge. They're given where they lie in the gap and both charges keep the carrier on the defect, and don't show that it glows. A width is at half height, for a Gaussian. It takes one vibration along the line for all those in the cell, and so is narrower than they would give wherever soft and stiff ones both take part. A cross-section is for direct capture by many phonons alone, into one final structure, and is the coefficient over √(3kT/m), with the density-of-states mass. It leaves out capture through excited or hydrogen-like states, other vibrations, Auger capture and light, so a real one can be far larger. The carrier is taken to be in its band, though many oxides trap holes by themselves. A host's atom between the sites, with an empty site beside it, has sometimes just swung aside by about 1 Å, with its bonds whole. A small v is a vacancy.", "band_gap_eV": {"HSE06": 5.3, "DD-r²SCAN": 5.59, "HISS": 6.02, "r²SCAN": 4.36}, "level_above_valence_band_eV": {"HSE06": 4.89, "DD-r²SCAN": 5.08, "HISS": 5.41, "r²SCAN": 4.31}, "distance_between_the_minima_u½Å": {"HSE06": 0.39, "DD-r²SCAN": 0.36, "HISS": 0.36, "r²SCAN": 0.35}, "longest_move_of_an_atom_Å": {"HSE06": 0.04, "DD-r²SCAN": 0.04, "HISS": 0.04, "r²SCAN": 0.04}, "states": [{"charge": -1, "net_spin_μB": 2, "structure_in_HSE06": "One N lies on a 4-fold site of C, with 3 C at 1.47 Å. A 4-fold site of C is empty, 1.70 Å from the N.", "relaxation_energy_eV": {"HSE06": 0.11, "DD-r²SCAN": 0.11, "HISS": 0.11, "r²SCAN": 0.1}, "phonon_energy_meV": {"HSE06": 77, "DD-r²SCAN": 82, "HISS": 83, "r²SCAN": 80}, "Huang_Rhys_factor": {"HSE06": 1.4, "DD-r²SCAN": 1.3, "HISS": 1.3, "r²SCAN": 1.2}}, {"charge": -2, "net_spin_μB": 1, "structure_in_HSE06": "One N lies on a 4-fold site of C, with 3 C at 1.46 Å. A 4-fold site of C is empty, 1.70 Å from the N.", "relaxation_is_a_rough_one_from_an_extended_curve_in": "r²SCAN", "relaxation_energy_eV": {"HSE06": 0.11, "DD-r²SCAN": 0.11, "HISS": 0.12, "r²SCAN": 0.1}, "phonon_energy_meV": {"HSE06": 79, "DD-r²SCAN": 85, "HISS": 86, "r²SCAN": 83}, "Huang_Rhys_factor": {"HSE06": 1.4, "DD-r²SCAN": 1.3, "HISS": 1.3, "r²SCAN": 1.2}}], "electron_capture": {"reaction": "N_C–v_C(-1) + e⁻ → N_C–v_C(-2)", "centre": "repulsive", "energy_released_eV": {"HSE06": 0.41, "DD-r²SCAN": 0.51, "HISS": 0.61, "r²SCAN": 0.05}, "barrier_rests_on_an_extended_curve_in": "HSE06, DD-r²SCAN and HISS", "barrier_on_the_curves_eV": {"r²SCAN": 0.01}, "Marcus's_barrier_eV": {"HSE06": 0.19, "DD-r²SCAN": 0.36, "HISS": 0.54, "r²SCAN": 0.01}, "emitted_light_eV": {"HSE06": 0.29, "DD-r²SCAN": 0.4, "HISS": 0.49}, "its_width_at_0_K_eV": {"HSE06": 0.22, "DD-r²SCAN": 0.23, "HISS": 0.24}, "absorbed_light_that_frees_the_carrier_eV": {"HSE06": 0.52, "DD-r²SCAN": 0.62, "HISS": 0.72, "r²SCAN": 0.14}, "doubts_on_the_cross_section": "In HSE06 the capture releases over three times its relaxation energy, where one vibration gives far too little, and other routes usually take over.", "direct_multiphonon_cross_section_at_300_K_cm²": {"HSE06": 6e-20, "DD-r²SCAN": 1.6e-20, "HISS": 3.9e-21, "r²SCAN": 1.5e-19}, "its_range_among_the_hybrids_in_decades": 1.2, "in_HSE06": {"coupling_eV_per_u½Å": 0.032, "coupling_taken_at": "N_C–v_C(-2)", "Sommerfeld_factor_at_300_K": 0.00065, "coefficient_at_300_K_cm³_per_s": 1e-12, "cross_section_cm²": {"150 K": 5.8e-21, "450 K": 2e-19}, "its_activation_energy_near_300_K_eV": 0.08}}, "hole_capture": {"reaction": "N_C–v_C(-2) + h⁺ → N_C–v_C(-1)", "centre": "attractive", "energy_released_eV": {"HSE06": 4.89, "DD-r²SCAN": 5.08, "HISS": 5.41, "r²SCAN": 4.31}, "barrier_on_the_curves_eV": {"HSE06": "over 2.5", "DD-r²SCAN": "over 2.5", "HISS": "over 2.5", "r²SCAN": "over 2.5"}, "Marcus's_barrier_eV": {"HSE06": "over 2.5", "DD-r²SCAN": "over 2.5", "HISS": "over 2.5", "r²SCAN": "over 2.5"}, "emitted_light_eV": {"HSE06": 4.78, "DD-r²SCAN": 4.97, "HISS": 5.3, "r²SCAN": 4.21}, "its_width_at_0_K_eV": {"HSE06": 0.22, "DD-r²SCAN": 0.22, "HISS": 0.22, "r²SCAN": 0.2}, "absorbed_light_that_frees_the_carrier_eV": {"HSE06": 5.0, "DD-r²SCAN": 5.19, "HISS": 5.53}, "doubts_on_the_cross_section": "In HSE06 the capture releases over three times its relaxation energy, where one vibration gives far too little, and other routes usually take over. The coupling is that of one of several orbitals of nearly the same energy, so the carrier's own may differ. An attractive centre often captures much faster through its hydrogen-like states.", "direct_multiphonon_cross_section_at_300_K_cm²": {"HSE06": "under 1e-24", "DD-r²SCAN": "under 1e-24", "HISS": "under 1e-24", "r²SCAN": "under 1e-24"}, "in_HSE06": {"coupling_eV_per_u½Å": 0.023, "coupling_taken_at": "N_C–v_C(-1)", "Sommerfeld_factor_at_300_K": 32.0}}, "agreement_between_methods": {"the_level_lies": {"in the gap's upper half": "HSE06, DD-r²SCAN, HISS and r²SCAN"}, "the_lower_barrier_on_the_curves_is": {"the electron's": "HSE06, DD-r²SCAN, HISS and r²SCAN"}, "the_electron's_capture_is": {"inverted": "HSE06, DD-r²SCAN and HISS", "not inverted": "r²SCAN"}, "the_hole's_capture_is": {"inverted": "HSE06, DD-r²SCAN, HISS and r²SCAN"}, "range_of_λ_among_the_hybrids_as_percent_of_its_mean": 3}, "atoms_in_HSE06": {"orbital_that_takes_the_carrier": "By Löwdin's projections at x = 0.5 and one k-point, which can make like atoms differ, it has 48% on C6 (mostly p), 12% on C4 (mostly p) and 11% on C5 (mostly p), and 6% on the half of the atoms that is furthest from the defect.", "bonds_and_near_distances_that_change_most_Å_from_-1_to_-2": ["C6–C4 2.652 → 2.698", "C5–C4 2.652 → 2.607", "C5–C6 2.652 → 2.696", "C8–C6 1.501 → 1.472", "C11–C6 1.501 → 1.472", "C9–C4 1.501 → 1.482", "C10–C5 1.501 → 1.483", "C12–C6 1.490 → 1.480", "C7–C5 1.501 → 1.509"], "shortest_distances_between_a_vacancy's_neighbours_Å": ["C–C 2.65 → 2.61 (2.52 in the perfect crystal)", "C–C 2.65 → 2.70 (2.52 in the perfect crystal)", "C–C 2.65 → 2.70 (2.52 in the perfect crystal)", "C–N 2.73 → 2.72 (2.52 in the perfect crystal)", "C–N 2.73 → 2.72 (2.52 in the perfect crystal)", "C–N 2.73 → 2.74 (2.52 in the perfect crystal)"], "columns": "atom | place at x = 0, in Å from the defect's middle | move to x = 1, in Å | moments at x = 0 and 1, in μB", "nearest_atoms": ["N1 | -0.49 0.49 -0.49 | 0.00 0.00 0.00 | 0.01 0.01", "C1 | -1.29 -0.44 -1.29 | 0.00 0.00 0.01 | 0.00 0.00", "C2 | -1.29 1.29 0.44 | 0.00 -0.01 0.00 | 0.00 0.00", "C3 | 0.44 1.29 -1.29 | 0.00 0.00 0.00 | 0.00 0.00", "C4 | 1.44 0.43 1.44 | 0.02 0.00 -0.03 | 0.43 0.32", "C5 | 1.44 -1.44 -0.43 | 0.02 0.03 0.00 | 0.43 0.32", "C6 | -0.43 -1.44 1.44 | -0.04 -0.01 0.01 | 0.43 0.01", "C7 | 0.50 -2.26 -1.27 | 0.01 0.02 0.01 | 0.03 0.03", "C8 | -1.27 -2.26 0.50 | -0.01 0.00 0.02 | 0.03 0.00", "C9 | 2.26 1.27 0.50 | 0.01 0.01 0.00 | 0.03 0.01", "C10 | 2.26 -0.50 -1.27 | 0.01 0.00 -0.01 | 0.03 0.02", "C11 | -1.27 -0.50 2.26 | -0.01 -0.02 0.00 | 0.03 0.00", "C12 | 0.49 -2.27 2.27 | -0.03 0.01 -0.01 | 0.02 0.00"]}, "curves_in_HSE06": {"columns": "x | Q in u½Å | the cell's energy in eV above its own minimum, of N_C–v_C(-1) | of N_C–v_C(-2). Brackets mark a point that the curve leaves out, as one charge's electrons are changing their state there or before it, and a dash one that wasn't obtained.", "points": ["-5.01 | -1.96 | 2.592 | –", "-3.64 | -1.43 | 1.394 | –", "-2.36 | -0.93 | 0.595 | –", "-1.13 | -0.44 | 0.138 | (0.208)", "0.00 | 0.00 | 0.000 | 0.114", "0.25 | 0.10 | 0.007 | 0.064", "0.50 | 0.20 | 0.028 | 0.029", "0.75 | 0.29 | 0.062 | 0.007", "1.00 | 0.39 | 0.111 | 0.000", "2.11 | 0.83 | 0.497 | 0.143", "3.26 | 1.28 | 1.203 | 0.606", "4.41 | 1.73 | 2.234 | 1.407", "5.61 | 2.20 | 3.656 | 2.607"]}, "host_crystal": {"primitive_cell_Å": ["0.0000 1.7799 -1.7799", "-1.7799 -1.7799 0.0000", "0.0000 1.7799 1.7799"], "supercell_matrix": [[-3, 0, 3], [-3, 0, -3], [-3, -6, -3]], "nearest_image_Å": 10.7, "means_over_directions_in_r²SCAN": {"optical_permittivity": 5.78, "static_permittivity": 5.78}, "masses_of_one_band_and_valley_in_HSE06": {"electron": {"density_of_states": 0.48, "harmonic_mean": 0.37}, "hole": {"density_of_states": 0.61, "harmonic_mean": 0.33}}}, "run_times": ["HSE06 relaxation and search for lower electronic states in our DFT code, 3 runs (215 atoms): 27 to 66 s each on one H100.", "HSE06 in our DFT code: both charges' relaxations, the points of both curves, and the searches for lower electronic states (215 atoms): 442 s on one H100.", "HSE06 relaxation of the perfect supercell, and band edges in the primitive cell, in our DFT code (216 atoms): 11 s on one H200.", "HSE06 electron–phonon couplings with the band edges in our DFT code (215 atoms): 186 s on one H100.", "DD-r²SCAN in our DFT code: both charges' relaxations, the points of both curves, and the searches for lower electronic states (215 atoms): 519 s on one H100.", "DD-r²SCAN relaxation of the perfect supercell, and band edges in the primitive cell, in our DFT code (216 atoms): 16 s on one H200.", "HISS in our DFT code: both charges' relaxations, the points of both curves, and the searches for lower electronic states (215 atoms): 401 s on one H100.", "HISS relaxation of the perfect supercell, and band edges in the primitive cell, in our DFT code (216 atoms): 32 s on one H200.", "r²SCAN in our DFT code: both charges' relaxations, the points of both curves, and the searches for lower electronic states (215 atoms): 1,923 s on 32 vCPUs (AMD EPYC 9755).", "r²SCAN relaxation of the perfect supercell, and band edges in the primitive cell, in our DFT code (216 atoms): 22 s on 32 vCPUs (AMD EPYC)."]}